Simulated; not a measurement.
{"material": "an amorphous solid of 80.0% TeO₂, 5.0% Li₂O, 15.0% Nb₂O₅ by moles", "nominal_atomic_percent": {"Li": 2.78, "Nb": 8.33, "O": 66.67, "Te": 22.22}, "how_its_cells_were_made": "The learned potential PET-MAD-S 1.6 cooled 6 melts of about 100 atoms (starting temperature 4000 to 4400 K) at 110 to 120 K/ps, with its pressure corrected to DFT's, to 45% of their starting temperature, and then to 300 K in a few ps. VASP, in r²SCAN+rVV10 without spin, then relaxed each glass's atoms and volume at 0 K. Springs kept the hot anions from pairing. So fast a quench leaves more disorder than a real glass has, and the composition may really crystallise or unmix.", "cell": "Number 6 of 6. One cell's values scatter about the glass's.", "atoms_in_the_cell": {"Li": 2, "Nb": 8, "O": 65, "Te": 22}, "structure": {"method": "A learned potential's quench, last relaxed in r²SCAN+rVV10 by our DFT code.", "cubic_cell_side_angstrom": 11.437, "positions_angstrom": {"Li": [[2.35, 6.02, 3.29], [5.35, 5.71, 2.18]], "Nb": [[6.8, 1.02, 5.08], [7.92, 7.74, 3.78], [1.84, 0.48, 0.88], [4.35, 1.69, 9.89], [2.37, 4.53, 9.18], [4.08, 5.3, 5.47], [1.86, 10.43, 8.91], [10.03, 6.59, 0.74]], "O": [[3.16, 6.09, 10.41], [9.98, 8.38, 9.07], [0.41, 1.52, 0.69], [8.39, 5.33, 1.14], [1.05, 5.82, 8.32], [1.41, 4.28, 3.4], [5.49, 1.43, 1.35], [7.78, 9.27, 8.04], [7.45, 10.83, 5.99], [7.26, 8.89, 2.66], [4.21, 7.34, 5.88], [4.68, 2.33, 7.96], [2.03, 5.76, 1.37], [5.84, 5.45, 6.18], [5.24, 0.41, 6.24], [5.02, 1.2, 4.04], [0.12, 7.75, 1.71], [1.85, 10.36, 6.76], [2.07, 3.11, 7.88], [7.84, 0.79, 0.26], [8.86, 10.94, 9.55], [2.81, 1.26, 2.49], [8.71, 1.8, 4.83], [9.6, 5.98, 5.45], [10.75, 2.65, 3.3], [10.1, 10.64, 0.7], [6.42, 2.99, 5.44], [6.11, 2.49, 10.16], [9.48, 8.55, 4.77], [5.29, 11.38, 10.63], [7.58, 3.14, 2.53], [4.18, 5.49, 3.69], [0.19, 6.74, 10.97], [3.15, 1.53, 11.34], [0.53, 9.29, 4.43], [2.08, 5.93, 5.58], [3.49, 5.64, 7.78], [6.8, 7.97, 5.34], [5.18, 9.34, 7.15], [10.85, 4.72, 1.26], [3.19, 0.45, 8.83], [11.41, 10.63, 8.83], [4.98, 7.17, 0.86], [6.14, 5.44, 10.17], [3.38, 9.85, 4.44], [8.32, 6.55, 7.85], [8.74, 3.92, 6.97], [3.74, 3.53, 9.98], [2.42, 8.77, 9.11], [7.37, 0.34, 3.33], [11.36, 7.56, 6.64], [9.01, 8.05, 0.17], [9.33, 5.93, 10.25], [7.47, 1.57, 7.25], [5.4, 4.17, 1.03], [1.33, 2.03, 5.28], [7.05, 5.95, 3.38], [1.12, 4.17, 10.57], [3.71, 3.42, 5.67], [4.2, 10.26, 1.66], [9.45, 6.93, 2.72], [1.08, 10.53, 2.14], [1.76, 10.74, 10.85], [2.64, 7.96, 2.55], [10.33, 11.39, 3.61]], "Te": [[4.19, 8.88, 2.97], [9.08, 1.42, 3.03], [4.38, 2.28, 2.7], [1.14, 4.04, 1.1], [10.77, 9.91, 2.49], [9.76, 5.48, 7.3], [9.64, 9.95, 8.03], [1.74, 10.7, 4.93], [10.97, 7.38, 4.81], [6.77, 3.91, 11.29], [2.07, 6.97, 7.22], [8.48, 4.74, 2.95], [9.55, 0.58, 10.98], [4.86, 6.89, 10.49], [8.39, 7.47, 9.73], [3.19, 1.97, 6.78], [1.63, 7.48, 0.54], [6.84, 3.33, 7.24], [6.3, 10.83, 7.55], [0.31, 3.46, 4.68], [5.83, 7.48, 6.86], [6.09, 11.14, 0.86]]}}, "density": {"method": "The volume that VASP's r²SCAN+rVV10 gave after the learned potential's quench.", "known_error": "It was 4% from the measured density (root mean square) in 45 oxide glasses and dense films.", "g_per_cm3": 5.11}, "thermal_conductivity": {"method": "Calculated by the harmonic theory of Allen and Feldman, in r²SCAN+rVV10 without spin, by our plane-wave PAW DFT code. That relaxed the cell's atoms again at its volume, to 0.003 eV/Å, and found its force constants by perturbation theory, at 500 eV and Γ. They were interpolated to 4×4×4 wavevectors, with the long-ranged forces of the Born charges. A mode's diffusivity sums its couplings to the others by the heat flux, and we gave that sum's delta function a Gaussian's standard deviation of 1 meV, which is four spacings of the lower half of the modes. The modes have Bose–Einstein statistics, and the structure is frozen at every temperature. Anharmonicity, the long free paths of sound waves, any electrons' heat and a film's interfaces are left out.", "known_error": "It usually reads low, and it failed its check on films. For about 55 bulk oxide glasses at room temperature, it gave a median 0.8 of the measured value, and 0.65 to 1.1 for eight in ten. About a quarter of those were measured as diffusivities, which we multiplied by our own heat capacities. For 19 oxide and nitride films the median was 0.8 too, but that range was 0.5 to 1.6, and it predicted the changes between one laboratory's films no better than assuming none. In–Zn and In–Ga–Zn oxides read 0.45 to 0.75, and no oxide of Hf or Zr could be checked. Other temperatures are nearly unchecked, and the cold values can be much lower still, as Si₃N₄'s was at 100 K.", "cautions": ["Some of these results are doubtful; see the notes after them."], "at_300_k_w_per_m_k": 0.535, "along_x_y_and_z_at_300_k_w_per_m_k": [0.535, 0.511, 0.559], "by_temperature_w_per_m_k": {"100 K": 0.297, "150 K": 0.387, "200 K": 0.452, "250 K": 0.5, "300 K": 0.535, "400 K": 0.58, "500 K": 0.607, "600 K": 0.623}, "notes_on_the_results": {"cautions": ["In this cell, some interpolated modes away from Γ are imaginary, and are left out."]}}, "dielectric_response": {"method": "Perturbation theory in r²SCAN+rVV10 by our DFT code, on a shifted 2×2×2 mesh, with the ions' part from the harmonic modes at Γ. One soft mode can dominate that part in a cell.", "known_error": "These weren't themselves checked against measurements. In 356 oxide cells both constants were a median 2% above those of a method in VASP, whose static constant erred by about 25% against measured oxides. That one was 1.6 to 1.8 times too high for five of nine films with much La or Zr, and only 0.4 to 0.6 of the four highest measured constants, those of Nb₂O₅, SrTa₂O₆, LaLuO₃ and a bismuth borate.", "electronic_dielectric_constant": 4.5, "static_dielectric_constant": 26.7, "mean_born_charges_e": {"Li": 1.19, "Nb": 5.95, "O": -2.23, "Te": 4.3}}, "run_times": ["r²SCAN+rVV10 relaxation, perturbation theory with a field and Allen–Feldman sums in our DFT code (97 atoms): 676 s on 16 vCPUs (AMD EPYC)."]}